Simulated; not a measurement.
{"material": "amorphous GeO₂", "defect": "interstitial F", "method": "These results are calculated by density functional theory, in the hybrid HSE06 unless a key names another functional. The film is modelled by 6 periodic cells, with no surface, which were chosen from 11 for a low energy and a wide gap. First the learned potential PET-MAD-S 1.6 quenched them from the melt at about 60 K/ps, with springs to keep hot anions from pairing. r²SCAN then aged each by keeping whichever of over 100 local disturbances lowered it, and r²SCAN+rVV10 relaxed it to zero stress. Plain r²SCAN then relaxed its atoms once more. Each site is a random hollow of a cell. The film only relaxes about the defect, and isn't melted or annealed with it, so an impurity that was there during growth may be bonded otherwise. The search can move the defect by a bond or more, and to another place at each charge. Our plane-wave PAW DFT code relaxed each charge at fixed volume and spin, first in r²SCAN (500 eV) from distorted starts and from the neighbouring charges' structures, and then in HSE06 (450 eV) from the best of those, at the k-point (¼, ¼, ¼), with Γ too for the band edges. Spin–orbit coupling and zero-point motion are left out. Charged cells have Kumagai and Oba's correction, and vertical levels that of Gake et al., both in our own code, with the film's dielectric constants from perturbation theory in r²SCAN, at Γ in one to three of its cells.", "known_error": "In our tests, mostly on vacancies, H and main-group guests in oxides and nitrides, a site's thermodynamic level in HSE06 moved by 0.05 eV in VASP at the same structures (root mean square), by 0.2 in a cell four times as large, and by 0.2 with 60% more starts, which moved a mean of six sites by 0.1. Most hardly moved, and a few by 1 eV or more. Those starts moved HSE06's vertical levels by 0.4 eV, and formation energies in both HSE06 and r²SCAN by 0.2, apart from two sites in Si₃N₄. Where we compared them, HSE06's gaps of such cells lay from about 1.5 eV under measured ones (SiO₂ and AlN) to about 1 over (Nb₂O₅), so whether a level near an edge is in a real film's gap isn't settled.", "check_against_measurements": "In HSE06, eleven vertical levels in amorphous oxides were 0.9 eV from measured absorption, photoemission and detrapping energies (root mean square), which misses our bar of 0.6, though an absorption also has the attraction that these leave out. The error in a change was 1.2 eV, against 2.1 for predicting none. HSE06's thermodynamic levels in two silicate glasses failed against redox potentials in melts: under 80% of pairs were in order, and changes were worse than predicting none. A melt compensates each charge and these cells don't, and the errors follow the defect's charge, by about 1 eV for each unit.", "definitions": "A level is the Fermi level at which two relaxed charges are equal in energy, whatever barrier lies between them. A vertical level keeps the atoms of its first charge, and has no attraction between electron and hole. Each method's edges are its own highest filled and lowest empty levels of the same cell with nothing added. They can be tail states, and they and the film's own traps can lie on the miscoordinated atoms that a fast quench leaves. U is the level at which a charge gains an electron less that at which it loses one. It is given only at sites where every carrier is on or beside the defect, so its mean needn't be the difference of the mean levels. A carrier counts as spread if under about half of it lies in a sphere of 15 atoms' volume. So small a cell can't hold a shallow, hydrogen-like state. A state with no unpaired electron is spin-restricted. Each method has its own state of each charge, which is the lowest that it found, except that one with a spread carrier has to be 0.7 eV lower to count, and one with a carrier trapped elsewhere 0.5 eV. Charges that weren't tried can be lower, as the film itself can trap further carriers. A bond is any contact within 0.45 Å of the covalent radii's sum that no third atom bridges at over 80°. Formation energies have the Fermi level at the method's own valence edge, and exchange atoms with F₂ molecules. They leave out what the glass itself gained, where undoing the defect shows a gain. An atom's spin or share is that in its Voronoi cell.", "charges_tried": ["0", "−1"], "site": "2 of 6", "place_angstrom": [0.5, 8.87, 1.44], "the_host_cells_atoms_by_number_of_bonds_in_r2scan": {"Ge": {"4": 36}, "O": {"2": 72}}, "structure_before_relaxing_made_from_the_r2scan_host": {"lattice_angstrom": [[11.994, -0.055, -0.457], [-0.064, 13.009, -0.021], [-0.457, 0.013, 11.754]], "positions_angstrom": {"Ge1": [7.3, 2.34, 7.74], "Ge2": [1.09, 11.44, 0.11], "Ge3": [5.47, 3.15, 1.85], "Ge4": [3.83, 7.28, 7.82], "Ge5": [9.53, 8.63, 2.75], "Ge6": [8.11, 8.25, 7.25], "Ge7": [3.83, 7.45, 4.79], "Ge8": [6.72, 4.62, 4.1], "Ge9": [0.98, 6.2, 7.11], "Ge10": [3.81, 0.71, 3.23], "Ge11": [1.48, 1.6, 10.77], "Ge12": [1.47, 12.85, 5.11], "Ge13": [7.43, 9.04, 10.18], "Ge14": [3.12, 9.73, 11.31], "Ge15": [3.67, 4.79, 3.41], "Ge16": [11.74, 3.31, 0.39], "Ge17": [9.01, 2.86, 5.45], "Ge18": [10.55, 12.72, -0.31], "Ge19": [7.4, 6.18, 11.47], "Ge20": [8.37, 11.04, 0.94], "Ge21": [4.8, 7.33, 10.65], "Ge22": [1.98, 1.33, 7.74], "Ge23": [4.63, 1.23, 11.28], "Ge24": [10.37, 5.74, 1.64], "Ge25": [10.98, 8.35, 5.73], "Ge26": [3.99, 10.48, 8.29], "Ge27": [5.05, 0.28, 8.36], "Ge28": [9.55, 2.2, 9.81], "Ge29": [11.16, 3.31, 3.51], "Ge30": [7.72, 5.34, 8.5], "Ge31": [1.89, 3.65, 5.6], "Ge32": [5.19, 11.58, 1.57], "Ge33": [1.78, 9.92, 6.02], "Ge34": [0.87, 13.34, 2.28], "Ge35": [10.55, 4.41, 7.74], "Ge36": [6.94, 7.78, 4.35], "O37": [7.86, 2.24, 9.4], "O38": [2.5, 1.13, 2.12], "O39": [5.7, 6.48, 11.89], "O40": [-1.41, 2.97, 9.07], "O41": [10.24, 8.97, 4.3], "O42": [6.8, 4.12, 2.42], "O43": [7.4, 3.29, 4.96], "O44": [4.49, 12.12, 3.08], "O45": [7.03, 4.07, 7.52], "O46": [4.67, 12.85, 0.51], "O47": [6.0, 2.44, 0.37], "O48": [1.86, 9.96, -0.32], "O49": [9.89, 4.22, 6.12], "O50": [8.22, 7.65, 10.91], "O51": [9.85, 2.27, 4.05], "O52": [0.22, 9.52, 6.7], "O53": [3.33, 0.41, 8.34], "O54": [7.82, 8.27, 2.91], "O55": [1.02, 1.81, 9.09], "O56": [7.39, 8.74, 5.74], "O57": [11.37, 11.22, -0.68], "O58": [2.59, 8.61, 5.21], "O59": [0.21, 3.27, 5.37], "O60": [2.58, 3.56, 4.01], "O61": [3.15, 2.06, 10.89], "O62": [9.46, 5.46, 8.6], "O63": [4.46, 10.11, 1.01], "O64": [5.26, 8.08, 3.99], "O65": [5.27, 11.62, 7.91], "O66": [11.98, 2.78, 2.06], "O67": [4.09, 4.27, 1.8], "O68": [0.99, 0.32, 6.7], "O69": [3.06, 6.42, 3.59], "O70": [5.6, 0.65, 9.97], "O71": [11.61, 5.08, 0.57], "O72": [0.65, 2.89, 11.63], "O73": [2.58, 10.77, 7.31], "O74": [4.51, 8.89, 7.85], "O75": [4.41, 6.71, 6.28], "O76": [2.59, 2.71, 6.87], "O77": [0.31, 13.44, 3.92], "O78": [5.04, 4.74, 4.51], "O79": [6.9, 11.31, 1.81], "O80": [9.74, 2.93, 11.39], "O81": [2.06, 7.32, 7.94], "O82": [3.62, 10.73, 9.97], "O83": [7.93, 9.41, 8.55], "O84": [9.83, 8.08, 7.01], "O85": [5.72, 8.79, 10.31], "O86": [9.55, 10.11, 1.82], "O87": [4.5, 6.4, 9.18], "O88": [2.08, 5.3, 6.12], "O89": [3.26, 7.99, 11.12], "O90": [7.21, 6.86, 7.81], "O91": [7.19, 5.08, 10.13], "O92": [11.65, 13.74, 0.64], "O93": [10.46, 4.89, 3.18], "O94": [1.53, 11.14, 4.8], "O95": [1.25, 11.67, 1.85], "O96": [-2.0, 0.58, 10.39], "O97": [11.81, 6.82, 5.54], "O98": [8.61, 1.74, 6.73], "O99": [5.07, 1.9, 3.04], "O100": [8.75, 5.49, 1.02], "O101": [12.15, 5.08, 7.77], "O102": [1.73, 12.87, -0.7], "O103": [9.11, 12.6, 0.67], "O104": [3.1, 0.61, 4.83], "O105": [7.48, 6.12, 4.56], "O106": [7.74, 10.5, 11.05], "O107": [5.89, 1.41, 7.34], "O108": [10.54, 7.45, 1.95], "F109": [0.5, 8.87, 1.44]}}, "gap_in_hse06_ev": 5.3, "gap_in_r2scan_ev": 4.03, "levels": [{"charges": "0/−1", "above_valence_edge_in_hse06_ev": 1.94, "below_conduction_edge_in_hse06_ev": 3.36, "above_valence_edge_in_r2scan_ev": 1.09, "notes_on_hse06": ["Here a carrier lies mainly on the film's atoms beyond the defect's first neighbours at charge 0, in a trap that the film has anyway or that the defect made."]}], "states_in_hse06": [{"charge": "0", "unpaired_electrons": 1, "carriers": "some trapped elsewhere in the film", "lowest_of_the_charges_tried_at_fermi_levels": "below 1.94 eV", "formation_energy_in_hse06_ev": -0.89, "formation_energy_in_r2scan_ev": -1.09, "bonds_of_the_added_F": "Ge at 1.70 Å", "atoms_with_most_spin": [{"atom": "O102", "spin": 0.86, "from_the_added_atom_angstrom": 5.1, "bonds": "Ge at 1.78 Å"}, {"atom": "O92", "spin": 0.13, "from_the_added_atom_angstrom": 4.6, "bonds": "Ge at 1.74, Ge at 1.77 Å"}], "unpaired_electrons_tried_in_either_method": [1], "starts": {"HSE06": 2, "r²SCAN": 22}, "largest_force_ev_per_angstrom": 0.009, "relaxed_positions_of_atoms_that_moved_over_0.15_angstrom": {"Ge1": [7.39, 2.13, 7.69], "Ge2": [0.74, 10.4, 1.06], "Ge11": [1.56, 1.98, 10.69], "Ge14": [3.01, 9.59, 11.45], "Ge16": [11.73, 3.45, 0.28], "Ge18": [10.77, 12.58, -0.29], "Ge22": [2.07, 1.44, 7.64], "Ge26": [3.84, 10.43, 8.42], "Ge28": [9.68, 1.95, 9.72], "Ge30": [7.76, 5.17, 8.5], "Ge34": [1.11, 13.3, 2.17], "Ge35": [10.59, 4.23, 7.71], "O37": [8.01, 1.89, 9.3], "O38": [2.69, 1.16, 2.11], "O40": [-1.36, 2.72, 8.92], "O44": [4.63, 12.18, 3.02], "O45": [7.08, 3.86, 7.59], "O46": [4.64, 12.83, 0.35], "O48": [1.76, 9.56, -0.02], "O54": [7.75, 8.41, 3.0], "O55": [1.22, 2.11, 8.99], "O57": [11.38, 10.95, -0.32], "O60": [2.57, 3.66, 3.89], "O61": [3.26, 2.25, 10.88], "O62": [9.5, 5.22, 8.64], "O65": [5.18, 11.53, 8.19], "O66": [11.91, 2.82, 1.91], "O70": [5.6, 0.8, 9.94], "O71": [11.49, 5.18, 0.51], "O72": [0.71, 3.23, 11.54], "O74": [4.37, 8.85, 7.98], "O76": [2.69, 2.75, 6.68], "O77": [0.46, 13.48, 3.78], "O79": [6.91, 11.44, 1.65], "O80": [9.86, 2.81, 11.23], "O82": [3.25, 10.59, 10.05], "O86": [9.51, 10.2, 1.97], "O89": [3.27, 7.88, 11.26], "O90": [7.29, 6.68, 7.78], "O92": [11.9, 13.66, 0.52], "O95": [1.58, 11.64, 1.94], "O96": [-1.79, 0.34, 10.37], "O98": [8.63, 1.62, 6.56], "O99": [5.14, 1.98, 3.15], "O102": [1.58, 13.32, -0.56], "O103": [9.28, 12.6, 0.62], "O107": [5.99, 1.18, 7.28], "O108": [10.31, 7.46, 1.95], "F109": [0.24, 9.29, 2.25]}}, {"charge": "−1", "unpaired_electrons": 0, "lowest_of_the_charges_tried_at_fermi_levels": "above 1.94 eV", "formation_energy_in_hse06_ev": 1.06, "formation_energy_in_r2scan_ev": 0.01, "correction_included_in_hse06_ev": 0.21, "bonds_of_the_added_F": "Ge at 1.72 Å", "unpaired_electrons_tried_in_either_method": [0], "starts": {"HSE06": 2, "r²SCAN": 11}, "largest_force_ev_per_angstrom": 0.012, "relaxed_positions_of_atoms_that_moved_over_0.15_angstrom": {"Ge1": [7.53, 1.99, 7.63], "Ge2": [0.72, 10.52, 1.21], "Ge3": [5.54, 3.1, 1.99], "Ge5": [9.43, 8.78, 2.75], "Ge6": [8.06, 8.06, 7.23], "Ge8": [6.83, 4.71, 4.05], "Ge10": [4.07, 0.74, 3.37], "Ge11": [1.54, 1.98, 10.88], "Ge12": [1.64, 12.95, 5.01], "Ge13": [7.34, 8.87, 10.17], "Ge14": [2.84, 9.51, 11.52], "Ge16": [11.83, 3.67, 0.14], "Ge17": [9.12, 2.84, 5.27], "Ge18": [10.74, 12.65, -0.1], "Ge19": [7.31, 5.95, 11.37], "Ge20": [8.38, 11.05, 0.78], "Ge24": [10.26, 5.84, 1.55], "Ge26": [3.76, 10.42, 8.49], "Ge28": [9.85, 1.95, 9.72], "Ge29": [11.26, 3.35, 3.26], "Ge30": [7.73, 5.05, 8.45], "Ge32": [5.12, 11.59, 1.39], "Ge34": [1.22, 13.48, 1.95], "Ge35": [10.6, 4.24, 7.7], "O37": [8.19, 1.77, 9.23], "O38": [2.93, 1.23, 2.15], "O39": [5.65, 6.3, 11.85], "O40": [-1.25, 2.71, 8.85], "O43": [7.54, 3.41, 4.91], "O44": [4.75, 12.2, 2.96], "O45": [7.11, 3.7, 7.55], "O46": [4.65, 12.7, 0.13], "O47": [6.05, 2.27, 0.57], "O48": [1.64, 9.45, 0.21], "O50": [8.09, 7.38, 10.71], "O51": [9.93, 2.35, 3.81], "O53": [3.43, 0.45, 8.19], "O54": [7.7, 8.51, 2.92], "O55": [1.13, 1.59, 9.22], "O57": [11.4, 11.02, -0.24], "O59": [0.23, 3.35, 5.16], "O60": [2.78, 3.53, 4.15], "O61": [3.26, 2.27, 10.88], "O62": [9.47, 5.12, 8.67], "O63": [4.31, 10.09, 1.05], "O65": [5.15, 11.48, 8.45], "O66": [12.11, 3.02, 1.77], "O68": [1.08, 0.41, 6.61], "O70": [5.61, 1.0, 9.89], "O71": [11.5, 5.37, 0.39], "O72": [0.78, 3.51, 11.35], "O74": [4.37, 8.87, 8.03], "O76": [2.45, 2.83, 6.99], "O77": [0.83, 13.75, 3.74], "O78": [5.17, 4.9, 4.52], "O79": [6.82, 11.26, 1.48], "O80": [9.97, 2.94, 11.16], "O82": [2.99, 10.44, 10.05], "O83": [7.71, 9.18, 8.51], "O85": [5.62, 8.73, 10.47], "O86": [9.47, 10.3, 1.93], "O89": [3.2, 7.81, 11.32], "O90": [7.31, 6.53, 7.63], "O91": [7.08, 4.84, 10.05], "O92": [11.43, 13.43, 1.27], "O93": [10.53, 4.95, 3.03], "O95": [1.7, 11.75, 1.91], "O96": [-1.56, 0.42, 10.53], "O98": [8.75, 1.59, 6.43], "O99": [5.31, 1.97, 3.31], "O100": [8.72, 5.34, 0.9], "O102": [1.35, 13.74, 0.12], "O103": [9.04, 12.58, 0.33], "O104": [3.4, 0.46, 4.96], "O105": [7.57, 6.24, 4.38], "O106": [7.93, 10.22, 11.03], "O107": [6.2, 0.94, 7.26], "O108": [10.22, 7.54, 1.83], "F109": [0.16, 9.53, 2.49]}}]}